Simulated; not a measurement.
{"formula": "Sc2Co3Ga5", "space_group": "Ibam", "property": "Bader charges", "method": {"name": "r²SCAN, with Bader's analysis of the density", "program": "our DFT code", "known_error": "In our tests on over 100 crystals, our DFT code's and VASP's mean charges of an element differed by 0.01 e in the median, and by about 0.3 e at most, in perchlorates, where our DFT code's match a calculation with all the electrons."}, "notes": ["Sites are numbered by element in the order of the structure's list, and are given only where an element's atoms differ by 0.05 e or more.", "A Bader charge is not an oxidation state: in a salt it's usually smaller, and in an alloy it also counts how the atoms share the space.", "Our own script averages the atoms' charges, and gives any maximum of the density on a bond between two like atoms of a non-metal or metalloid to those atoms.", "Electrons between the atoms, as in an electride, count as an atom's unless the density has a maximum there.", "The remaining notes are on the crystal's structure and ground state.", "r²SCAN puts the magnetic metals Cr, Fe and Co too low in energy beside many of their compounds, so one that has been made can seem unstable, most of all where that element is among its competing phases.", "r²SCAN can give a metal moments that are too large, or that the real one lacks, and can choose the wrong order."], "values": {"mean_charges_e": {"Sc": 1.58, "Co": -0.66, "Ga": -0.24}, "charges_of_unlike_sites_e": {"Co1": -0.33, "Co2": -0.82, "Ga1": -0.05, "Ga2": -0.23, "Ga3": -0.34}, "mean_basin_volumes_Å3": {"Sc": 11.4, "Co": 15.0, "Ga": 16.4}}, "structure": {"cell": {"a": 9.236, "b": 12.36, "c": 5.236}, "sites": [["Sc", "8j", 0.2193, 0.3485, 0], ["Co", "4a", 0, 0, 0.25], ["Co", "8j", 0.0769, 0.6535, 0], ["Ga", "4b", 0.5, 0, 0.25], ["Ga", "8g", 0, 0.1991, 0.25], ["Ga", "8j", 0.1927, 0.0803, 0]], "relaxed_in": "r²SCAN", "starting_structure": "a calculated one from the Alexandria database"}, "ground_state": {"method": "r²SCAN", "program": "our DFT code", "energy_above_hull_meV_per_atom": 47, "magnetic_order": "antiferromagnetic"}, "run_times": {"this_property": ["Our DFT code, r²SCAN single point with Bader charges (40 atoms, 144 k-points, spin-polarised): 3.0 min on 16 vCPUs (AMD EPYC)."]}}